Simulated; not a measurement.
{"formula": "Ba2ZnAs2", "space_group": "Ibam", "property": "refractive index and optical absorption", "method": {"name": "r²SCAN+rVV10 by independent particles, moved to HSE06's gap, without excitons, local fields, phonons or spin–orbit coupling", "program": "dft", "known_error": "In our tests on 54 crystals with direct gaps over 1.2 eV, it missed the refractive index measured below the gap by 3% on average, while Abbe numbers were about a quarter too high, and absorption near the edge was often only half the measured."}, "notes": ["The onsets share the error of HSE06's gap. In our tests on 150 semiconductors to which it gave 1 to 4 eV, HSE06 missed the measured gap by 0.3 eV on average, and was up to about 1 eV too narrow in ionic ones.", "Coordinates of k are in the reciprocal axes of the conventional cell."], "caution": "Some of these results are doubtful; see the notes after them.", "values": {"refractive_index_at_long_wavelengths": 3.03, "electronic_permittivity": 9.16, "refractive_index_at_589_nm": 3.72, "refractive_index_at_589_nm_by_polarisation": {"along a": 3.63, "along b": 3.62, "along c": 3.94}, "birefringence_at_long_wavelengths": 0.215, "birefringence_at_589_nm": 0.323, "abbe_number": null, "onset_of_direct_absorption_at_1_per_μm_eV": 1.4, "onset_above_band_gap_eV": 0.23, "onset_of_direct_absorption_at_10_per_μm_eV": 2.18, "direct_absorption_at_589_nm_per_μm": 8.1, "efficiency_of_an_ideal_solar_cell_0.5_μm_thick_by_direct_absorption_percent": 26.4}, "structure": {"cell": {"a": 6.871, "b": 13.432, "c": 6.546}, "sites": [["Ba", "8j", 0.1961, 0.361, 0], ["Zn", "4a", 0, 0, 0.25], ["As", "8j", 0.2012, 0.1074, 0]], "relaxed_in": "r²SCAN+rVV10", "starting_structure": "a measured one from the Crystallography Open Database"}, "ground_state": {"method": "r²SCAN+rVV10", "program": "dft", "energy_above_hull_meV_per_atom": 0, "magnetic_order": "none"}, "notes_on_the_results": {"notes": ["Every transition is moved up by 0.33 eV, which makes the least direct gap 1.33 eV, as in HSE06. The band gap in HSE06 is 1.17 eV, and without phonons nothing is absorbed between the two.", "The transition across r²SCAN+rVV10's least direct gap, at the zone-boundary point k = (0, 1, 0), is allowed: its Kane energy 2|p|²/m is 1.0 eV, as a mean over polarisations (0.00 along a, 0.00 along b and 3.1 along c). That is summed over the 2 transitions within about 0.03 eV of the lowest.", "Some polarisation reaches 1 per μm at 1.34 eV, and at 1.47 eV all of them do, a spread of 0.13 eV. By axis, it is first reached at 1.44 eV along a, 1.47 eV along b and 1.34 eV along c.", "Up to 8 eV, the mean ε₂, smoothed, has a peak of 12 at 3.6 eV.", "Light of 589 nm lies above the direct gap, so the index there is the real part of a complex one, which we haven't tested and which can change fast with the wavelength. The mean index rises by 0.2789 from 656 to 486 nm, for an Abbe number of 9.8, which doesn't count, since the crystal absorbs at or near those wavelengths.", "Sunlight (AM1.5G) offers 41.3 mA/cm² above the band gap of 1.17 eV, of which a film 500 nm thick on a mirror, with no reflection at its front, absorbs 32.8. With only the radiative loss of a perfect absorber with that gap, a film's efficiency would be 26.4%.", "Spin–orbit coupling, which is left out, narrows the band gap by 0.06 eV, and may move the onsets by as much.", "The remaining notes are on the crystal's structure and ground state.", "Learned potentials relaxed some other structures of this formula and put them higher, and DFT didn't calculate them, so one may still be lower.", "At its size, the gap in r²SCAN+rVV10 is typically 20 to 40% too narrow, by our tests, and can be under half the real one."]}, "run_times": {"this_property": ["HSE06 single point with band energies (10 atoms, 48 k-points, bands at 3 k-points): 1.8 min on 16 vCPUs (AMD EPYC).", "r²SCAN+rVV10 single point with independent-particle optics, 2 runs (10 atoms, 135 k-points): 27 s (1 k-point for the optics, 37 empty bands) and 6.6 min (74 empty bands) on 4 vCPUs (AMD EPYC).", "Together these used 57 vCPU-minutes."]}}